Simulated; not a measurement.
{"formula": "NaBa5Pd2", "space_group": "Immm", "property": "plasma frequency and Fermi velocity", "method": {"name": "r²SCAN", "program": "The DFT code and BoltzTraP2 26.3.1", "known_error": "In our tests on 28 metals, its plasma frequencies missed the measured ones by 13% in the median and were mostly too high, most of all in the magnets Fe and FeSn, at 1.7 and 2.6 times the measured."}, "notes": ["BoltzTraP2 interpolated the bands from 5617 irreducible k-points. The sums over the Fermi surface are at 300 K, without spin–orbit coupling. The plasma frequency is Drude's, unscreened. All electrons are taken to have one mean free path λ, which isn't calculated. Correlations that make electrons heavier are left out.", "These are the figures of the magnetic order that is given, and can change much with that order."], "caution": "The crystal's structure or ground state is in some doubt; see the notes after the results.", "structure": {"cell": {"a": 4.831, "b": 8.344, "c": 17.788}, "sites": [["Na", "2a", 0, 0, 0], ["Ba", "2d", 0.5, 0, 0.5], ["Ba", "8l", 0, 0.252, 0.3392], ["Pd", "4j", 0.5, 0, 0.3145]], "relaxed_in": "r²SCAN", "starting_structure": "a calculated one from the Alexandria database"}, "values": {"plasma_frequency_eV": 2.15, "rms_fermi_velocity_1e5_m_per_s": 3.34, "resistivity_times_mean_free_path_1e-16_ohm_m2": 38.1, "lowest_plasma_frequency_eV": 1.86, "highest_plasma_frequency_eV": 2.55, "resistivity_times_mean_free_path_along_best_axis_1e-16_ohm_m2": 27.9, "resistivity_times_mean_free_path_along_worst_axis_1e-16_ohm_m2": 51.5, "spin_polarisation_of_current_percent": -9}, "ground_state": {"method": "r²SCAN", "program": "dft", "energy_above_hull_meV_per_atom": 24, "magnetic_order": "ferromagnetic", "kind_of_order_is_decided_in_this_method": false}, "notes_on_the_results": {"notes": ["The plasma frequency is 2.55 eV along a, 1.98 along b and 1.86 along c, with a root mean square of 2.15.", "The resistivity times λ is 27.9 × 10⁻¹⁶ Ω m² along a, 42.5 along b and 51.5 along c, with a harmonic mean of 38.1.", "The mean plasma frequency is 1.45 eV for the majority spin and 1.59 eV for the minority spin, which add in squares. In these sums the two spins have 0.37 and 0.34 states per eV and atom, with root-mean-square velocities of 3.11 and 3.57 × 10⁵ m/s. With one relaxation time, the current's spin polarisation is 9%, in favour of the minority spin.", "The remaining notes are on the crystal's structure and ground state.", "The magnetic order is undecided, since no order with opposed spins was tried. DFT often gives a metal weak moments that the real one lacks, so this one's may not be real."]}, "run_times": {"this_property": ["r²SCAN single point with band energies, 18 runs (8 atoms, 240 k-points, spin-polarised): from 39 s (bands at 937 k-points) to 2.3 min (bands at 936 k-points) on 16 vCPUs, summing to 26 min.", "BoltzTraP2, band interpolation and Boltzmann transport, 5 runs (8 atoms, 11 bands): from 3 s (112 irreducible k-points) to 22 s (2,002 irreducible k-points) on 4 vCPUs (AMD EPYC), summing to 40 s.", "BoltzTraP2, band interpolation and Boltzmann transport (8 atoms, 11 bands, 5,617 irreducible k-points): 1.9 min on 32 vCPUs (AMD EPYC).", "Together these used 7.9 vCPU-hours."]}}